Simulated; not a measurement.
{"material": "amorphous Al₆₅Si₃₅ oxynitride with 25% N", "family": "silicate glasses and oxynitrides", "design": {"base": "Si", "second": "Al", "second_percent": 65, "third": null, "third_percent": 0, "fourth": null, "fourth_percent": 0, "nitrogen": 25}, "nominal_atomic_percent": {"Al": 26.12, "N": 14.96, "O": 44.87, "Si": 14.06}, "method": "One cell of this glass, which learned potentials quenched from the melt and DFT then relaxed. One cell's values scatter about the glass's. Springs kept the hot anions from pairing. So fast a quench leaves more disorder than a real glass has, and the composition may really crystallise or unmix. VASP then calculated the cells in r²SCAN+rVV10 at one k-point, without spin. A cell counts as relaxed if no force is over 0.15 eV/Å. A learned potential proposes how the ions follow a strain or a field, and directions in which it slides are pinned. That can leave one cell's modulus a fifth too high. The moduli are Voigt's averages, an upper bound. Neighbours are counted within 1.32 times the cation's usual distance to its three nearest anions, and their means are over the cations. The mean bond length averages each kind of bond's median. The formation energy is from the elements' crystals and molecules, whose runs had their own cutoff and k-meshes, with no correction. The electrons' responses are plain r²SCAN's. The spectrum is of independent electrons on a finer mesh, with the empty bands raised by HSE06's shift. Tauc's line is fitted where α is 30,000 to 200,000 per cm, and no gap is given where it ends well below the cells' lowest transitions. The index is at 633 nm, from ε∞ in a finite field, with that spectrum's dispersion.", "check_against_measurements": {"summary": "Against measurements on dense films and bulk glasses of oxides and oxynitrides, this method's mean error, and its root-mean-square error in a change, were: density 1% low and 5% (45 cases); Young's modulus 18% low and 21% (29 cases); index 1% high and 3% (34 cases); dielectric constant κ 3% low and 37% (76 cases); Tauc gap 13% low and 23% (31 cases, and 1 with no value). Over amorphous materials of all sorts, they were 1% high and 2% for 50 bond lengths, and 1% high and 13% for 53 coordination numbers. No formation energy or thermal conductivity was compared.", "properties": {"density": {"bar": "met", "least_change_taken_as_resolved": "12%"}, "Young's modulus": {"bar": "missed, with an error in a change of 21% (23% among films), against a bar of 11% and 64% for predicting no change", "least_change_taken_as_resolved": "26%"}, "refractive index": {"bar": "missed, with an error in a change of 4.1% among films, against a bar of 3.5% and 19% for predicting no change", "least_change_taken_as_resolved": "7%"}, "dielectric constant κ": {"bar": "missed, with an error in a change of 37% (45% among films), against a bar of 15% and 90% for predicting no change", "least_change_taken_as_resolved": "45%"}, "Tauc gap": {"bar": "missed, with an error in a change of 23%, against a bar of 9% and 39% for predicting no change", "least_change_taken_as_resolved": "26%"}, "mean bond length": {"bar": "missed, with an error in a change of 2.7% among films, against a bar of 2% and 22% for predicting no change", "least_change_taken_as_resolved": "4%"}, "mean coordination number": {"bar": "missed, with an error in a change of 13% (15% among films), against a bar of 10% and 69% for predicting no change", "least_change_taken_as_resolved": "17%"}}}, "atoms_in_the_cell": {"Al": 27, "N": 15, "O": 46, "Si": 14}, "density_g_per_cm3": 2.953, "youngs_modulus_gpa": 157.055, "mean_coordination": 4.171, "mean_bond_length_angstrom": 1.772, "formation_energy_ev_per_atom": -2.603, "bulk_modulus_gpa": 129.854, "shear_modulus_gpa": 60.479, "failures": [], "structure_from_the_learned_potential": {"cubic_cell_side_angstrom": 10.515, "positions_angstrom": {"Al": [[5.479, 1.4, 7.459], [9.711, 0.445, 9.519], [3.856, 3.849, 1.037], [2.26, 10.327, 10.209], [7.983, 4.992, 4.124], [7.69, 9.671, 7.269], [0.004, 3.713, 2.9], [1.779, 9.989, 4.328], [2.239, 7.92, 2.056], [0.544, 2.676, 10.231], [7.15, 5.967, 9.968], [6.93, 3.385, 1.388], [5.318, 1.492, 2.901], [4.144, 6.184, 6.505], [3.557, 6.106, 9.631], [5.522, 4.997, 3.761], [8.997, 3.931, 6.795], [10.099, 6.095, 8.491], [3.362, 3.427, 8.108], [3.525, 8.522, 5.29], [7.588, 6.413, 6.932], [0.859, 3.044, 7.213], [6.569, 7.869, 4.874], [8.985, 9.357, 3.715], [7.682, 2.803, 9.262], [9.903, 0.799, 6.344], [3.006, 3.728, 4.889]], "N": [[9.469, 10.476, 2.346], [8.839, 10.426, 5.222], [7.022, 9.273, 3.83], [0.716, 0.88, 0.14], [7.049, 1.389, 3.549], [2.613, 7.534, 6.534], [5.323, 2.458, 1.311], [1.151, 6.447, 2.127], [6.416, 0.3, 6.375], [0.286, 7.494, 7.543], [2.059, 9.729, 8.421], [9.572, 5.116, 3.314], [4.524, 5.164, 2.197], [7.486, 3.364, 7.559], [1.542, 0.696, 3.038]], "O": [[4.132, 3.164, 9.762], [2.604, 5.044, 0.211], [6.733, 9.704, 0.963], [9.918, 2.581, 6.233], [3.543, 7.497, 1.022], [6.723, 6.279, 4.259], [7.028, 9.107, 8.818], [2.656, 2.624, 1.473], [0.778, 6.438, 4.835], [0.43, 3.892, 1.087], [0.129, 5.954, 10.1], [3.695, 1.23, 7.709], [0.664, 9.084, 5.331], [9.62, 7.821, 3.412], [1.642, 3.414, 3.729], [3.825, 2.299, 3.87], [9.094, 9.578, 10.293], [4.053, 5.121, 5.014], [8.254, 6.127, 8.52], [4.83, 10.323, 2.709], [5.951, 5.642, 7.003], [4.969, 7.686, 5.586], [6.423, 3.91, 5.055], [7.568, 8.045, 6.359], [7.265, 4.214, 10.339], [10.389, 4.541, 7.68], [4.938, 3.118, 7.079], [7.674, 7.367, 0.28], [3.022, 10.208, 5.682], [2.46, 7.359, 9.329], [3.856, 0.506, 10.386], [8.112, 2.111, 1.176], [6.98, 4.351, 2.775], [5.679, 7.704, 2.287], [8.516, 5.339, 5.873], [1.159, 1.113, 6.744], [3.64, 5.279, 8.055], [9.592, 2.376, 3.331], [2.391, 3.491, 6.482], [2.712, 8.57, 3.69], [5.287, 6.213, 10.314], [1.628, 2.954, 8.839], [1.534, 9.33, 1.179], [9.409, 2.267, 9.42], [9.197, 0.119, 7.835], [6.141, 1.61, 9.226]], "Si": [[4.825, 6.624, 1.439], [1.853, 8.07, 8.07], [6.238, 4.002, 6.66], [0.916, 7.565, 5.951], [7.217, 0.292, 4.854], [2.407, 2.119, 2.95], [10.48, 6.481, 3.376], [2.498, 0.283, 7.192], [1.062, 5.452, 0.761], [6.048, 9.299, 2.376], [7.634, 8.916, 10.32], [0.516, 0.103, 1.708], [4.853, 1.758, 10.333], [8.536, 1.417, 2.596]]}}, "structure_relaxed_by_dft": {"cubic_cell_side_angstrom": 10.515, "positions_angstrom": {"Al": [[5.478, 1.397, 7.461], [9.703, 0.445, 9.516], [3.858, 3.843, 1.028], [2.264, 10.309, 10.213], [7.983, 4.993, 4.133], [7.673, 9.666, 7.282], [10.513, 3.724, 2.893], [1.764, 9.998, 4.341], [2.24, 7.927, 2.067], [0.557, 2.678, 10.23], [7.143, 5.967, 9.968], [6.921, 3.395, 1.383], [5.313, 1.489, 2.902], [4.145, 6.182, 6.5], [3.566, 6.077, 9.602], [5.532, 4.991, 3.757], [9.004, 3.938, 6.801], [10.102, 6.101, 8.502], [3.368, 3.398, 8.093], [3.526, 8.531, 5.289], [7.592, 6.422, 6.939], [0.858, 3.045, 7.214], [6.569, 7.869, 4.871], [8.98, 9.362, 3.709], [7.688, 2.802, 9.273], [9.894, 0.8, 6.344], [3.006, 3.73, 4.88]], "N": [[9.453, 10.476, 2.33], [8.84, 10.438, 5.206], [7.022, 9.276, 3.827], [0.717, 0.877, 0.138], [7.045, 1.391, 3.544], [2.622, 7.532, 6.538], [5.317, 2.454, 1.311], [1.165, 6.44, 2.138], [6.411, 0.295, 6.378], [0.296, 7.492, 7.555], [2.075, 9.725, 8.428], [9.564, 5.128, 3.31], [4.538, 5.154, 2.189], [7.49, 3.377, 7.572], [1.532, 0.699, 3.035]], "O": [[4.137, 3.16, 9.755], [2.614, 5.042, 0.21], [6.724, 9.703, 0.961], [9.916, 2.585, 6.233], [3.546, 7.517, 1.039], [6.73, 6.281, 4.256], [7.009, 9.096, 8.826], [2.647, 2.628, 1.464], [0.78, 6.434, 4.847], [0.43, 3.897, 1.084], [0.141, 5.966, 10.106], [3.686, 1.256, 7.712], [0.666, 9.086, 5.353], [9.656, 7.844, 3.412], [1.638, 3.421, 3.723], [3.82, 2.3, 3.862], [9.091, 9.573, 10.29], [4.063, 5.115, 5.007], [8.257, 6.137, 8.529], [4.828, 10.323, 2.717], [5.953, 5.651, 7.004], [4.971, 7.69, 5.581], [6.44, 3.916, 5.059], [7.567, 8.052, 6.36], [7.257, 4.22, 10.336], [10.397, 4.548, 7.686], [4.949, 3.115, 7.076], [7.663, 7.361, 0.293], [3.02, 10.214, 5.694], [2.497, 7.358, 9.33], [3.856, 0.496, 10.389], [8.096, 2.115, 1.157], [6.993, 4.34, 2.782], [5.679, 7.698, 2.293], [8.517, 5.347, 5.88], [1.146, 1.108, 6.759], [3.635, 5.257, 8.031], [9.599, 2.374, 3.301], [2.392, 3.472, 6.468], [2.695, 8.579, 3.7], [5.282, 6.214, 10.301], [1.637, 2.951, 8.835], [1.518, 9.323, 1.182], [9.42, 2.271, 9.415], [9.18, 0.113, 7.832], [6.145, 1.609, 9.225]], "Si": [[4.817, 6.624, 1.437], [1.862, 8.065, 8.081], [6.245, 4.008, 6.666], [0.918, 7.566, 5.964], [7.217, 0.298, 4.859], [2.397, 2.121, 2.941], [10.487, 6.482, 3.381], [2.495, 0.288, 7.203], [1.075, 5.456, 0.765], [6.043, 9.293, 2.379], [7.628, 8.909, 10.327], [0.503, 0.104, 1.7], [4.857, 1.75, 10.335], [8.526, 1.418, 2.582]]}}, "run_times": ["melt and quench on the learned potential PET-MAD-S 1.6 (with VASP's single points, to correct its pressure), 6 runs (97 to 102 atoms): 2,917 to 7,733 s each on 4 vCPUs (AMD EPYC, Intel Xeon).", "r²SCAN+rVV10 relaxation in VASP, 6 runs (97 to 102 atoms): 268 to 480 s each on 16 vCPUs (AMD EPYC).", "r²SCAN response to a field in VASP, 4 runs (97 to 102 atoms): 329 to 1,133 s each on 16 vCPUs (AMD EPYC, Intel Xeon).", "r²SCAN+rVV10 force constants in VASP, 4 runs (97 to 102 atoms): 295 to 865 s each on 16 vCPUs (AMD EPYC, Intel Xeon).", "r²SCAN+rVV10 elastic constants in VASP, 6 runs (97 to 102 atoms): 482 to 789 s each on 16 vCPUs (AMD EPYC, Intel Xeon).", "HSE06 levels in VASP, 4 runs (97 to 102 atoms): 80 to 157 s each on 16 vCPUs (AMD EPYC, Intel Xeon).", "r²SCAN optical spectrum in VASP, 4 runs (97 to 102 atoms): 355 to 899 s each on 16 vCPUs (AMD EPYC)."]}